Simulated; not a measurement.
{"formula": "SrMgIn11", "space_group": "C2/m", "property": "relaxed structure and formation energy", "method": {"name": "r²SCAN", "program": "dft", "known_error": "On alloys and other crystals with few anions or none in our tests, it missed measured formation enthalpies by 0.05 eV per atom and volumes by 1.5% on average. Its competing phases and elements may have used any of our builds. Put on one zero, their energies agreed within 0.13 meV per atom in nine of ten, but about one magnetic run in fifty ended in another state."}, "notes": ["A learned potential took the relaxation's first steps, and DFT finished it. No distortion of lower symmetry was looked for, except any that an order of spins or orbitals brings, so the crystal may be unstable against one.", "The hull is built from a list of measured and predicted phases of these elements, in the same method. Most of those were relaxed by a learned potential and then loosely by DFT, which in a few left the potential's cell as it was.", "The states at the Fermi level are averaged over about 0.1 eV.", "A label such as In1 counts that element's sites, in the structure's order.", "The formation energy is relative to fcc Sr (ferromagnetic in r²SCAN, unlike the real metal; the moments lower that metal by about 8 meV per Sr atom), hcp Mg and tetragonal In.", "Our list of phases has no other structure of this formula, so none was compared."], "structure": {"cell": {"a": 5.997, "b": 14.085, "c": 8.819, "beta": 108.06}, "sites": [["Sr", "2a", 0, 0, 0], ["Mg", "2d", 0, 0.5, 0.5], ["In", "2c", 0, 0, 0.5], ["In", "4e", 0.25, 0.25, 0], ["In", "8j", 0.114, 0.3917, 0.2235], ["In", "8j", 0.1961, 0.1779, 0.3585]], "relaxed_in": "r²SCAN", "before_relaxation": {"source": "a calculated one from the Alexandria database", "space_group": "C2/m", "cell": {"a": 6.346, "b": 15.362, "c": 8.037, "beta": 111.71}, "sites": [["Sr", "2a", 0, 0, 0], ["Mg", "2d", 0, 0.5, 0.5], ["In", "2c", 0, 0, 0.5], ["In", "4e", 0.25, 0.25, 0], ["In", "8j", 0.0996, 0.3944, 0.2151], ["In", "8j", 0.1851, 0.1748, 0.3596]]}}, "values": {"formation_energy_eV_per_atom": -0.128, "energy_above_hull_meV_per_atom": 57, "cohesive_energy_eV_per_atom": 2.43, "band_gap_eV": 0.0, "states_at_fermi_level_per_eV_per_atom": 0.4, "unenhanced_sommerfeld_coefficient_mJ_per_K2_per_mol_of_atoms": 0.94, "density_g_per_cm3": 6.45, "volume_Å3_per_atom": 27.24, "magnetic_order": "none", "dimensions_of_bonding": 3, "is_polar": false, "nearest_neighbours_Å": {"In–In": 3.0, "Mg–In": 3.0, "Sr–In": 3.79}, "neighbours": {"Sr": "16 In at 3.79 to 3.92 Å", "Mg": "10 In (2 at 3.00, 4 at 3.12 and 4 at 3.13 Å)", "In1": "2 Mg at 3.00 Å and 8 In at 3.18 Å", "In2": "10 In at 3.00 to 3.60 Å and 2 Sr at 3.83 Å [icosahedron]", "In3": "9 In at 3.05 to 3.75 Å, 1 Mg at 3.13 Å and 2 Sr at 3.79 and 3.91 Å [distorted icosahedron]", "In4": "1 Mg at 3.12 Å, 12 In at 3.13 to 3.92 Å and 1 Sr at 3.92 Å"}, "lowest_mixture_of_other_formulas": [{"formula": "SrIn6", "space_group": "P4/nbm", "share_of_atoms": 0.538, "formation_energy_eV_per_atom": -0.297, "structure_is_from": "Alexandria"}, {"formula": "Mg2In5", "space_group": "P4/mbm", "share_of_atoms": 0.269, "formation_energy_eV_per_atom": -0.096, "structure_is_by_analogy": true}, {"formula": "In", "share_of_atoms": 0.192}], "energy_above_that_mixture_meV_per_atom": 57}, "notes_on_the_results": {"notes": ["No moments survive from a start with parallel spins."]}, "run_times": {"relaxation_and_ground_state": ["The learned potential PET-MAD, first guess at the structure, which DFT may not use (13 atoms): 12 s on 4 vCPUs (AMD EPYC).", "r²SCAN single point, 2 runs (13 atoms): 15 s (96 k-points, light settings) and 25 s (40 k-points, spin-polarised) on 4 vCPUs (AMD EPYC).", "r²SCAN single point, 2 runs (13 atoms): 12 s (96 k-points, spin-polarised, light settings) and 16 s (300 k-points) on 16 vCPUs (AMD EPYC).", "r²SCAN relaxation, 3 runs (13 atoms): from 17 s (120 k-points, 4 steps) to 36 s (144 k-points, 14 steps) on 16 vCPUs (AMD EPYC), summing to 81 s.", "r²SCAN single point with band energies (13 atoms, 160 k-points, bands at 186 k-points): 30 s on 16 vCPUs (AMD EPYC).", "Together these used 41 vCPU-minutes."]}}